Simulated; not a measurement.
{"formula": "Sr2MgMoO6", "space_group": "I4/m", "property": "point defect", "of": {"defect": "Mg on Mo's site"}, "method": {"name": "HSE06 supercell at one k-point, with the atoms held where r²SCAN left them after a search in PBEsol, and corrected for its size", "program": "VASP 6.6.1, with our DFT code for the band gap and the permittivities, and pydefect 0.10.1 for the correction"}, "notes": ["Charges from +4 to −4 were calculated, in a supercell of 60 atoms whose images lie 9.6 Å apart. There, at one mean-value k-point, away from Γ, VASP relaxed 37 defect structures with PBEsol, and then, with r²SCAN, the best at each charge that the defect held. A relaxation stops, often at its first step in the second functional, once it is predicted to gain under 4 meV more in the first or 8 meV in the second, and that gain is counted. One that runs out of steps may have up to 50 meV left. The size correction (after Kumagai and Oba) uses a static permittivity of 21 to 25 by axis.", "Each charge's spin was chosen at a k-point that splits degenerate levels, and in PBEsol unless another came close there, so a higher one may be the true one. Only the nearest neighbours are listed, so longer bonds may be left out.", "In such a compound of Mo, HSE06's gap may be too wide as well as too narrow, and the levels' depths err with it.", "The remaining notes are on the crystal's structure and ground state.", "A measured crystal that otherwise matches it is reported with a distortion to a lower symmetry, which the calculated one lacks.", "The gap in r²SCAN is typically 20 to 30% too narrow, by our tests."], "caution": "Some of these results are doubtful; see the notes after them.", "structure": {"cell": {"a": 5.559, "c": 7.959}, "sites": [["Sr", "4d", 0, 0.5, 0.25], ["Mg", "2a", 0, 0, 0], ["Mo", "2b", 0, 0, 0.5], ["O", "4e", 0, 0, 0.259], ["O", "8h", 0.2239, 0.2946, 0]], "relaxed_in": "r²SCAN", "starting_structure": "a measured one from the Crystallography Open Database"}, "values": {"host_band_gap_eV": 3.54, "stable_charges": [1, -1, -3, -4], "transition_levels": [{"charges": "+1/-1", "above_valence_band_eV": 1.25, "below_conduction_band_eV": 2.29}, {"charges": "-1/-3", "above_valence_band_eV": 1.53, "below_conduction_band_eV": 2.01}, {"charges": "-3/-4", "above_valence_band_eV": 2.03, "below_conduction_band_eV": 1.51}]}, "ground_state": {"method": "r²SCAN", "program": "our DFT code", "energy_above_hull_meV_per_atom": 0, "magnetic_order": "none"}, "notes_on_the_results": {"notes": ["VASP then ran HSE06 on seven of the defect's structures and on the perfect cell, with the atoms held. Those are the states that were stable in r²SCAN or might become so, and the hybrid hasn't tested any other charge. The valence-band top is the perfect cell's highest level, moved by r²SCAN's step from its k-point to the true top, and the gap of 3.5 eV is HSE06's by our DFT code.", "As the Fermi level rises through the gap, the defect's charge goes from +1 to −1, then −3, then −4. (+1/−1) lies 1.25 eV above the valence-band top and 2.29 eV below the conduction-band bottom. It takes more than one electron at once (negative U), and there the charge 0 lies 0.30 eV higher. (−1/−3) lies 1.53 eV above the valence-band top and 2.01 eV below the conduction-band bottom. It takes more than one electron at once (negative U), and there the charge −2 lies 0.21 eV higher. (−3/−4) lies 2.03 eV above the valence-band top and 1.51 eV below the conduction-band bottom.", "Counting from the valence-band top, the study from r²SCAN's energies, in the same gap, has (+1/0) at 0.67 eV; (0/−1) at 0.98 eV; (−1/−2) at 1.65 eV; (−2/−3) at 1.73 eV; (−3/−4) at 2.14 eV. Not all of that study's levels are settled.", "At a charge of −4, it has 6 O at 2.05 Å, where Mo had 6 O at 1.91 Å. At a charge of −3, with one unpaired electron and 87% of the atoms' spin on two O, it has 6 O at 2.00 to 2.06 Å, where Mo had 6 O at 1.91 Å. At a charge of −1, with three unpaired electrons and 90% of the atoms' spin on six O, it has 6 O at 1.99 Å, where Mo had 6 O at 1.91 Å. At a charge of +1, with three unpaired electrons and 81% of the atoms' spin on six O, it has 6 O at 1.90 to 2.08 Å, where Mo had 6 O at 1.91 Å, and 2 O atoms have moved 0.8 Å off their sites, and two O have formed a bond of 1.44 Å.", "At a charge of +1, HSE06 leaves a force of 1.6 eV/Å, net of any in the perfect cell, on an atom, so that state might gain up to some tenths of an eV by relaxing.", "In r²SCAN another spin lay about as low at a charge of 0 and −1. The hybrid wasn't run with that spin, so such a charge may be more stable than it seems here.", "The remaining notes are on the crystal's structure and ground state.", "The crystal's relaxation began in space group P-1 with 10 atoms in the primitive cell, and ended within 0.03 Å of the higher symmetry of space group I4/m."], "on_the_method": {"known_error": "This sort of defect wasn't checked systematically, but donors' levels deeper than 0.1 eV were 0.3 eV from measured ones on average, and anion vacancies' 0.5 eV."}}, "run_times": {"this_property": ["Our DFT code, r²SCAN single point (10 atoms, 4×4×4 k-mesh): 7 s on 4 vCPUs (AMD EPYC).", "Our DFT code, r²SCAN single point (10 atoms, 7×7×7 k-mesh): 10 s on 16 vCPUs (AMD EPYC).", "Our DFT code, HSE06 single point with band energies (10 atoms, 4×4×4 k-mesh, bands at 1 k-point): 35 s on 16 vCPUs (AMD EPYC).", "Our DFT code, r²SCAN single point with band energies (10 atoms, 210 k-points, bands at 4 k-points): 16 s on 4 vCPUs (AMD EPYC).", "Our DFT code, r²SCAN DFPT Γ-point phonons, permittivity and Born charges with their ground state (10 atoms, 5×5×5 k-mesh, further k-points of its own for the field's response): 34 s on 16 vCPUs (AMD EPYC).", "pydefect, finite-size charge corrections, 52 runs: 2 to 3 s each on 4 vCPUs (AMD EPYC), summing to 2.2 min.", "Its runs, timed or not, include those on the perfect crystal, and the semilocal search for the defect's structures."]}}